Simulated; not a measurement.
{"formula": "La2O3", "space_group": "P-3m1", "property": "a dopant's or impurity's charge states, levels and formation energy", "of": {"defect": "interstitial Cu"}, "series": ["Guests between the atoms in La2O3 (P-3m1)", "Cu between the atoms in different crystals"], "results": {"r²SCAN": {"method": {"name": "r²SCAN supercell at one k-point, searched from several starting structures in PBEsol, corrected for its size, and set against HSE06's band edges, with the energies of the states that are stable or nearly so from a larger supercell of 120 atoms", "program": "VASP 6.6.1 for the supercells and the alignment of the band edges, and our DFT code for the host's permittivities, gap in HSE06 and competing phases, with our own scripts for the search, the relaxations and the size correction", "known_error": "As it's run here, against 10 measured levels of interstitials (all in Si or Ge), this method was 0.08 eV off on average, or 7% of the gap (18% at worst), where guessing mid-gap is 27% off. Any that it didn't find in the gap (2) count as at its edge. That passed our mark. The tests of the method as it's run here weren't blind: the calculation, and our rules for which values count, were refined after results on those cases had been seen, though nothing was fitted to them. Formation energies were checked only for 8 interstitial 3d metals in Si, and were 0.43 eV (16%) from measured ones on average, and mostly too low.", "formation_energies": "They are VASP's, all lowered by 0.01 eV, which is our DFT code's difference from it on single points at a charge of +1, each with its own elements. That is because VASP's PAW files here are lighter. At a charge of +3 the shifted energy still lies about 0.12 eV above our DFT code's."}, "values": {"host_band_gap_in_HSE06_eV": 5.28, "stable_charges": [3, 2, 1, -1], "further_charges_may_be_stable": true, "transition_levels": [{"charges": "+3/+2", "above_valence_band_eV": 1.12, "below_conduction_band_eV": 4.17}, {"charges": "+2/+1", "above_valence_band_eV": 1.4, "below_conduction_band_eV": 3.89}, {"charges": "+1/-1", "above_valence_band_eV": 4.0, "below_conduction_band_eV": 1.29}], "formation_energy_with_fermi_level_at_valence_band_top_eV": {"+3": -2.41, "+2": -1.29, "+1": 0.1, "0": 4.24, "-1": 8.1}, "formation_energy_with_fermi_level_in_mid_gap_eV": 2.75, "growth_for_these_energies": {"favours_the_defect": "most", "chemical_potentials_from_elements_at_0_K_eV": {"Cu": 0.0}, "in_equilibrium_with": ["elemental Cu"]}, "unpaired_electrons": {"+3": 0, "+2": 1, "+1": 0, "-1": 0}, "capture_of_a_carrier": {"charge_before": -1, "captures": "hole", "zero_phonon_line_eV": 3.86, "relaxation_energy_eV": 1.08, "mean_phonon_energy_meV": 49, "huang_rhys_factor": 22.0, "classical_barrier_to_nonradiative_capture_eV": 1.79, "emission_peak_if_radiative_eV": 2.78, "emission_width_at_300_K_eV": 0.63}}, "bader_charges": {"method": "Bader's partition of r²SCAN's density in our DFT code, on VASP's structures and spins, in units of e. They are usually much smaller than formal charges.", "by_the_cell's_charge": {"+3": {"guest": 1.13, "nearest_neighbours": [{"element": "O", "count": 4, "mean_charge": -1.19, "in_the_perfect_crystal": -1.39}]}, "+2": {"guest": 0.96, "nearest_neighbours": [{"element": "O", "count": 4, "mean_charge": -1.29, "in_the_perfect_crystal": -1.39}]}, "+1": {"guest": 0.62, "nearest_neighbours": [{"element": "O", "count": 3, "mean_charge": -1.33, "in_the_perfect_crystal": -1.37}]}, "−1": {"guest": -0.22, "nearest_neighbours": [{"element": "La", "count": 6, "mean_charge": 2.0, "in_the_perfect_crystal": 2.09}, {"element": "O", "count": 6, "mean_charge": -1.36, "in_the_perfect_crystal": -1.37}]}}}, "second_code": {"method": "Our DFT code repeated the stable states in r²SCAN as single points on VASP's structures and spins, with its own PAW files and its own energies of the elements. It then searched each for a lower electronic state, with the spin free and the atoms held. The structures, the band edges, any change in a larger supercell and any hydrogen-like estimate are taken from the first calculation, so those aren't checked.", "levels_above_valence_band": {"(+3/+2)": {"VASP_eV": 1.12, "dft_eV": 1.18, "difference_as_percent_of_the_gap": 1.2}, "(+2/+1)": {"VASP_eV": 1.4, "dft_eV": 1.46, "difference_as_percent_of_the_gap": 1.1}, "(+1/−1)": {"VASP_eV": 4.0, "dft_eV": 4.0, "difference_as_percent_of_the_gap": 0.1}}, "formation_energy_from_the_elements_in_mid_gap": {"VASP_eV": 2.76, "dft_eV": 2.75, "difference_as_percent": -0.5}, "search_by_charge": {"+3": "It found no state more than 0.05 eV lower.", "+2": "It found no state more than 0.05 eV lower.", "+1": "It found no state more than 0.05 eV lower.", "−1": "It found no state more than 0.05 eV lower."}}, "g0w0": {"method": "Our DFT code ran G₀W₀ from r²SCAN, without spin–orbit coupling, on the host's own cell, with a k-mesh of 5×5×4, and on the defect's closed shells, with the supercell's 60 sites and one k-point. A closed shell's quasiparticle gives the level with the atoms held, and our own code corrects that for the cell's size, taking its charge as a point. VASP's energy of the relaxation that follows is added where an electron leaves, and subtracted where one arrives. A level that takes several electrons at once is the mean of its steps. These levels weren't converged in the cell's size or checked against measurements, and a d or f level can depend strongly on the functional from which G₀W₀ starts.", "host's_gap_eV": 5.56, "levels": {"(+3/+2)": {"r²SCAN's_level_as_percent_of_HSE06's_gap": 21, "G₀W₀'s_level_above_its_valence_band_eV": 1.0, "as_percent_of_its_gap": 18, "steps": [{"from_charge": 3, "to_charge": 2, "G₀W₀'s_level_with_the_atoms_held_eV": 2.02, "r²SCAN's_relaxation_energy_eV": 1.06, "change_in_a_larger_supercell_eV": 0.04}]}, "(+2/+1)": {"r²SCAN's_level_as_percent_of_HSE06's_gap": 26, "G₀W₀'s_level_above_its_valence_band_eV": 1.24, "as_percent_of_its_gap": 22, "steps": [{"from_charge": 1, "to_charge": 2, "G₀W₀'s_level_with_the_atoms_held_eV": 0.28, "r²SCAN's_relaxation_energy_eV": 1.0, "change_in_a_larger_supercell_eV": -0.04}]}, "(+1/−1)": {"r²SCAN's_level_as_percent_of_HSE06's_gap": 76, "G₀W₀'s_level_above_its_valence_band_eV": 4.22, "as_percent_of_its_gap": 76, "steps": [{"from_charge": 1, "to_charge": 0, "G₀W₀'s_level_with_the_atoms_held_eV": 5.46, "r²SCAN's_relaxation_energy_eV": 1.04, "change_in_a_larger_supercell_eV": 0.05}, {"from_charge": -1, "to_charge": 0, "G₀W₀'s_level_with_the_atoms_held_eV": 2.92, "r²SCAN's_relaxation_energy_eV": 1.08, "change_in_a_larger_supercell_eV": -0.01}]}}}}, "HSE06": {"method": {"name": "HSE06 supercell at one k-point, with the atoms relaxed from where r²SCAN left them after a search in PBEsol, and also from where the other hybrid did, and corrected for its size, with r²SCAN's changes of energy in a larger supercell of 120 atoms", "program": "Our DFT code, after the semilocal runs in VASP 6.6.1, with our own scripts for the search, the relaxations and the size correction", "known_error": "As it's run here, against 9 measured levels of interstitials (all in Si or Ge), this method was 0.13 eV off on average, or 12% of the gap (28% at worst), where guessing mid-gap is 26% off. Any that it didn't find in the gap (2) count as at its edge. That missed our pass mark, since it lacked over a fifth of the levels. It gave no value for 1 more. The tests of the method as it's run here weren't blind: the calculation, and our rules for which values count, were refined after results on those cases had been seen, though nothing was fitted to them."}, "values": {"host_band_gap_eV": 5.23, "stable_charges": [3, 2, 1, -1], "further_charges_may_be_stable": true, "transition_levels": [{"charges": "+3/+2", "above_valence_band_eV": 0.84, "below_conduction_band_eV": 4.4}, {"charges": "+2/+1", "above_valence_band_eV": 1.32, "below_conduction_band_eV": 3.91}, {"charges": "+1/-1", "above_valence_band_eV": 4.12, "below_conduction_band_eV": 1.11}], "capture_of_a_carrier": {"charge_before": 2, "captures": "electron", "zero_phonon_line_eV": 3.91, "relaxation_energy_eV": 1.91, "mean_phonon_energy_meV": 43, "huang_rhys_factor": null, "classical_barrier_to_nonradiative_capture_eV": 0.52, "emission_peak_if_radiative_eV": 2.0, "emission_width_at_300_K_eV": 0.82}}}, "DD-RSH-CAM": {"method": {"name": "DD-RSH-CAM supercell at one k-point, with the atoms relaxed from where r²SCAN left them after a search in PBEsol, and also from where the other hybrid did, and corrected for its size, with r²SCAN's changes of energy in a larger supercell of 120 atoms", "program": "Our DFT code, after the semilocal runs in VASP 6.6.1, with our own scripts for the search, the relaxations and the size correction", "known_error": "As it's run here, against 9 measured levels of interstitials (all in Si or Ge), this method was 0.23 eV off on average, or 20% of the gap (54% at worst), and mostly too high, where guessing mid-gap is 26% off. Any that it didn't find in the gap (2) count as at its edge. That missed our pass mark, since it lacked over a fifth of the levels. It gave no value for 1 more. The tests of the method as it's run here weren't blind: the calculation, and our rules for which values count, were refined after results on those cases had been seen, though nothing was fitted to them."}, "values": {"host_band_gap_eV": 6.23, "stable_charges": [3, 2, 1, -1], "further_charges_may_be_stable": true, "transition_levels": [{"charges": "+3/+2", "above_valence_band_eV": 0.84, "below_conduction_band_eV": 5.4}, {"charges": "+2/+1", "above_valence_band_eV": 2.56, "below_conduction_band_eV": 3.68}, {"charges": "+1/-1", "above_valence_band_eV": 5.0, "below_conduction_band_eV": 1.23}], "capture_of_a_carrier": {"charge_before": 2, "captures": "electron", "zero_phonon_line_eV": 3.68, "relaxation_energy_eV": 2.21, "mean_phonon_energy_meV": 46, "huang_rhys_factor": null, "classical_barrier_to_nonradiative_capture_eV": 0.24, "emission_peak_if_radiative_eV": 1.46, "emission_width_at_300_K_eV": 0.89}}}}, "agreement": "The functionals r²SCAN, HSE06 and DD-RSH-CAM agree that this defect can turn positive (a donor level) or negative (an acceptor level), and that it is stable at a charge of +3, +2, +1 and −1. A level counts here however deep it is, and needn't dope the crystal. Further charges may be stable in each. Of the levels that can be compared, (+2/+1) differs most: r²SCAN, HSE06 and DD-RSH-CAM put it 27%, 25% and 41% of the way up their gaps, and differ by 16% of the gap. These results aren't independent: the hybrids start from r²SCAN's structures and spins, or from each other's, and try no other charge, and r²SCAN takes HSE06's band edges.", "formation_energy_from_the_elements_in_mid_gap": {"about": "The guest comes from its element at 0 K, and any atom that it replaces returns to its own, so no compound limits their chemical potentials. The Fermi level is in the middle of HSE06's gap, and each method has its own lowest charge there. The elements have r²SCAN's structures and magnetic orders in each method, but for weak moments and moves worth under 0.05 eV, and any change that r²SCAN found in a larger supercell is added in each. Unless it's noted otherwise, the r²SCAN and rev-vdW-DF2 values are VASP's, shifted by our DFT code's difference from it on single points in r²SCAN. The HSE06 value comes from the same code and supercells as its levels, with no dispersion forces. The rev-vdW-DF2 value comes from single points in VASP on r²SCAN's structures and spins, at each charge within 0.5 eV of the lowest in r²SCAN. HSE06's and rev-vdW-DF2's formation energies haven't been checked against measurements.", "r²SCAN": {"program": "VASP, shifted towards our DFT code", "charge": 1, "energy_eV": 2.75}, "HSE06": {"program": "our DFT code", "charge": 1, "energy_eV": 2.6, "by_charge_with_fermi_level_at_valence_band_top_eV": {"+3": -2.18, "+2": -1.34, "+1": -0.02, "−1": 8.22}}, "rev-vdW-DF2": {"program": "VASP, shifted towards our DFT code", "charge": 1, "energy_eV": 2.74}, "agreement": {"on_the_sign": "they agree", "spread_eV": 0.15, "spread_as_percent_of_the_mean_size": 6}}, "explaining_quantities": {"about": "These are for the first supercell, and the charges that came out stable, except those whose energy is only an estimate. Each functional relaxes from the last one's structure, and stops once it's predicted to gain under 8 meV more (16 in r²SCAN, after its first step), so distances may be a few hundredths of an Å off its own minimum, or still the last one's. One k-point can split bonds that should be equal, by as much as 6% for a soft centre in a narrow gap, and so a splitting of that size doesn't show a real distortion. A guest's move off its site may be false too. Orbitals are Kohn–Sham ones at the supercell's one k-point, which misses the band edges, and count from that functional's own valence-band top with no correction for the cell's charge, so they aren't transition levels. The nearest atoms needn't all be bonded.", "host_band_edges_on_r²SCAN's_structure_with_the_mean_potentials_aligned": {"r²SCAN": {"valence_band_top_eV": 0.0, "conduction_band_bottom_eV": 4.24}, "HSE06": {"valence_band_top_eV": -0.69, "conduction_band_bottom_eV": 4.59}}, "host_static_permittivity_in_r²SCAN_principal_values": [26.0, 26.0, 26.7], "r²SCAN": {"moments_and_shares": "within VASP's atomic spheres", "by_charge": {"+3": {"nearest_atoms_Å": {"O": [1.84, 1.85, 1.85, 1.92]}, "largest_move_of_a_host_atom_Å": 0.92, "the_cell's_moment_μB": 0, "highest_filled_orbital": {"eV": -0.1, "percent_on_the_guest": 0}, "lowest_empty_orbital": {"eV": 1.06, "percent_on_the_guest": 42}}, "+2": {"nearest_atoms_Å": {"O": [1.93, 1.94, 2.0, 2.16]}, "largest_move_of_a_host_atom_Å": 0.76, "the_cell's_moment_μB": 1, "moment_on_the_guest_μB": 0.48, "highest_filled_orbital": {"eV": 0.37, "percent_on_the_guest": 34}, "lowest_empty_orbital": {"eV": 1.69, "percent_on_the_guest": 55}}, "+1": {"nearest_atoms_Å": {"O": [2.07, 2.08, 2.08], "La": [2.73]}, "largest_move_of_a_host_atom_Å": 0.24, "the_cell's_moment_μB": 0, "highest_filled_orbital": {"eV": 0.65, "percent_on_the_guest": 70}, "lowest_empty_orbital": {"eV": 4.2, "percent_on_the_guest": 15}}, "-1": {"nearest_atoms_Å": {"O": [2.53, 2.57, 2.57, 2.61, 2.61, 2.65], "La": [2.74, 2.75, 2.76, 2.78, 2.78, 2.78]}, "largest_move_of_a_host_atom_Å": 0.16, "the_cell's_moment_μB": 0, "highest_filled_orbital": {"eV": 2.54, "percent_on_the_guest": 34}, "lowest_empty_orbital": {"eV": 4.39, "percent_on_the_guest": 0}}}}, "HSE06": {"moments_and_shares": "Hirshfeld's and Voronoi's, in our DFT code", "by_charge": {"+3": {"nearest_atoms_Å": {"O": [1.82, 1.83, 1.83, 1.9]}, "largest_move_of_a_host_atom_Å": 0.95, "the_cell's_moment_μB": 0, "highest_filled_orbital": {"eV": -0.12, "percent_on_the_guest": 0}, "lowest_empty_orbital": {"eV": 2.37, "percent_on_the_guest": 39}}, "+2": {"nearest_atoms_Å": {"O": [1.92, 1.93, 1.98, 2.15]}, "largest_move_of_a_host_atom_Å": 0.78, "the_cell's_moment_μB": 1, "moment_on_the_guest_μB": 0.58, "highest_filled_orbital": {"eV": 0.14, "percent_on_the_guest": 16}, "lowest_empty_orbital": {"eV": 3.31, "percent_on_the_guest": 56}}, "+1": {"nearest_atoms_Å": {"O": [2.09, 2.09, 2.09, 2.72]}, "largest_move_of_a_host_atom_Å": 0.23, "the_cell's_moment_μB": 0, "highest_filled_orbital": {"eV": 0.29, "percent_on_the_guest": 46}, "lowest_empty_orbital": {"eV": 5.26, "percent_on_the_guest": 15}}, "-1": {"nearest_atoms_Å": {"O": [2.53, 2.57, 2.57, 2.62, 2.62, 2.66], "La": [2.74, 2.75, 2.75, 2.78, 2.78, 2.78]}, "largest_move_of_a_host_atom_Å": 0.16, "the_cell's_moment_μB": 0, "highest_filled_orbital": {"eV": 3.05, "percent_on_the_guest": 37}, "lowest_empty_orbital": {"eV": 5.47, "percent_on_the_guest": 0}}}}, "DD-RSH-CAM": {"moments_and_shares": "Hirshfeld's and Voronoi's, in our DFT code", "by_charge": {"+3": {"nearest_atoms_Å": {"O": [1.82, 1.83, 1.83, 1.89]}, "largest_move_of_a_host_atom_Å": 0.96, "the_cell's_moment_μB": 0, "moment_on_the_guest_μB": -0.54, "highest_filled_orbital": {"eV": -0.12, "percent_on_the_guest": 0}, "lowest_empty_orbital": {"eV": 2.68, "percent_on_the_guest": 19}}, "+2": {"nearest_atoms_Å": {"O": [1.92, 1.92, 1.97, 2.13]}, "largest_move_of_a_host_atom_Å": 0.81, "the_cell's_moment_μB": 1, "moment_on_the_guest_μB": 0.79, "highest_filled_orbital": {"eV": -0.04, "percent_on_the_guest": 4}, "lowest_empty_orbital": {"eV": 6.17, "percent_on_the_guest": 12}}, "+1": {"nearest_atoms_Å": {"O": [2.22, 2.22, 2.23, 2.5, 2.5, 2.5]}, "largest_move_of_a_host_atom_Å": 0.2, "the_cell's_moment_μB": 0, "highest_filled_orbital": {"eV": 0.08, "percent_on_the_guest": 20}, "lowest_empty_orbital": {"eV": 6.37, "percent_on_the_guest": 5}}, "-1": {"nearest_atoms_Å": {"O": [2.53, 2.57, 2.57, 2.62, 2.62, 2.66], "La": [2.75, 2.75, 2.75, 2.78, 2.78, 2.78]}, "largest_move_of_a_host_atom_Å": 0.16, "the_cell's_moment_μB": 0, "highest_filled_orbital": {"eV": 3.59, "percent_on_the_guest": 38}, "lowest_empty_orbital": {"eV": 6.52, "percent_on_the_guest": 1}}}}}, "structure": {"host": {"relaxed_in": "r²SCAN", "relaxed_by": "our DFT code", "cell": {"a": 3.935, "c": 6.127}, "sites": [["La", "2d", "1/3", "2/3", 0.2462], ["O", "1a", 0, 0, 0], ["O", "2d", "1/3", "2/3", 0.6461]], "starting_structure": "a calculated one from the Materials Project"}, "defect_in_r²SCAN": {"supercell_vectors_Å": [[7.871, 0.0, -6.127], [-3.935, 6.816, -6.127], [3.935, 6.816, 6.127]], "the_16_nearest_atoms_from_the_guest_by_charge_Å": {"+3": [["O", -1.81, 0.25, -0.14], ["O", 1.81, 0.31, -0.21], ["O", 0.01, 1.15, 1.46], ["O", -0.02, -0.67, -1.8], ["La", 0.06, 1.92, -1.64], ["La", 2.01, -2.09, -0.98], ["La", -2.06, -2.09, -0.89], ["O", 1.98, -1.96, 1.43], ["La", -2.03, 0.24, 2.37], ["La", 2.05, 0.24, 2.37], ["O", -0.01, -3.16, -0.29], ["O", -1.98, -2.02, 1.59], ["O", 0.08, 3.71, -0.27], ["La", 0.03, -3.12, 2.19], ["O", 0.06, -0.91, 3.78], ["O", -2.03, 2.68, -2.38]], "+2": [["O", -1.87, 0.4, -0.26], ["O", 1.87, 0.43, -0.3], ["O", 0.0, 1.36, 1.46], ["O", -0.01, -0.63, -2.06], ["La", 0.03, 1.97, -1.58], ["La", 2.01, -1.92, -1.04], ["La", -2.05, -1.92, -0.99], ["O", -0.01, -2.99, -0.32], ["O", 1.95, -1.81, 1.41], ["La", -2.03, 0.42, 2.26], ["La", 2.03, 0.42, 2.26], ["O", -1.98, -1.85, 1.5], ["La", 0.0, -2.97, 2.14], ["O", 0.03, -0.77, 3.73], ["O", 0.04, 3.86, -0.33], ["O", -2.02, 2.81, -2.43]], "+1": [["O", -1.77, 1.01, -0.38], ["O", 1.77, 1.02, -0.38], ["O", 0.01, -2.05, -0.38], ["La", 0.0, 2.46, -1.17], ["O", 0.0, 2.32, 1.44], ["La", -2.13, -1.24, -1.17], ["O", 2.02, -1.15, 1.44], ["O", -2.0, -1.17, 1.46], ["La", 2.15, -1.23, -1.18], ["O", 0.01, 0.0, -2.78], ["La", -1.97, 1.13, 2.1], ["La", 1.99, 1.14, 2.09], ["La", 0.02, -2.29, 2.1], ["O", 0.02, 0.0, 3.61], ["La", 3.88, 2.25, -1.05], ["La", -3.9, 2.22, -1.06]], "-1": [["O", 0.03, -2.35, -0.94], ["O", 2.1, -1.13, 0.97], ["O", -2.07, -1.18, 0.96], ["O", 2.08, 1.28, -0.94], ["O", -2.11, 1.23, -0.94], ["O", -0.04, 2.47, 0.98], ["La", 0.02, -2.25, 1.57], ["La", 2.02, -1.08, -1.53], ["La", -2.0, -1.12, -1.53], ["La", 1.96, 1.22, 1.55], ["La", -0.03, 2.33, -1.52], ["La", -1.99, 1.17, 1.55], ["O", -0.01, 0.06, -3.12], ["O", 0.0, 0.05, 3.15], ["O", 0.0, -4.52, 0.92], ["O", 3.96, -2.23, -0.89]]}}}, "notes": {"on all the methods": ["Charges from +3 to −1 were calculated, in a supercell of 60 atoms whose images lie 10.0 Å apart. There, at one mean-value k-point, away from Γ, VASP relaxed 88 defect structures with PBEsol, and then, with r²SCAN, the best at each charge that the defect held. A relaxation stops, often at its first step in the second functional, once it is predicted to gain under 4 meV more in the first or 8 meV in the second (16 after its first step), and that gain is counted. One that runs out of steps may have up to 50 meV left. The size correction (after Kumagai and Oba) uses a static permittivity of 26 to 27 by axis. Of the structures in PBEsol, 60 began from random places, at charges of +3, +2, +1, 0 and −1, and one of these came to no usable end. Where PBEsol left other forms near the best there, the lowest few were relaxed in r²SCAN too. Last, nine in PBEsol began from the best structure of a nearby charge. That stage, with its finds carried to nearby charges, lowered the first supercell's own state by 0.11 eV at 0. Since the first supercell's size can decide between close structures, seven more of them, at charges of +2, +1 and −1, were relaxed in r²SCAN in a larger one too. No clearly lower state came of that.", "No charge more positive than +3 was calculated, though it may reach one, so a level may be missing, and the formation energy too high.", "Only its likeliest places and some random ones were calculated, so a lower one may have been missed.", "A guest that takes a host atom's site, and leaves that atom between the others, can count as this defect too, but the search often misses such forms. The values aren't compared with those of the two as separate defects, which may cost less.", "Only the nearest neighbours are listed, so longer bonds may be left out.", "Every value leaves out spin–orbit coupling, which in r²SCAN hardly changes the host's gap.", "The host was relaxed with its symmetry kept. On a coarser k-mesh that both codes took, VASP's gap with the supercell's PAW files differs from our DFT code's in HSE06 by +0.012 eV (+0.2%), and in DD-RSH-CAM by +0.013 eV (+0.2%).", "DD-RSH-CAM's share of exact exchange comes from the electronic permittivity in r²SCAN, and wasn't made self-consistent. Fitted to the screening in the random-phase approximation on r²SCAN's bands, its inverse range is 1.44 Å⁻¹.", "The search can still miss a lower structure. In 91 settled defects of a random sample, twelve further random starting structures at each charge that they held lowered the least energy at some Fermi level by over 0.1 eV in 11, in r²SCAN's first supercell. The median of those falls was 0.4 eV (17% of the gap), and the largest 1.9 eV. Counting unstable charges too, 27 of 424 states fell by over 0.1 eV. This record's values include no such further random structures.", "At a charge of 0, the stage with random starts replaced the search's earlier state, for a gain of under 0.5 eV. That earlier state didn't go on to any larger supercell or hybrid, where it could be the lower. ", "To scale any error here, 0.1 eV is 1.9% of this crystal's gap in HSE06. The tests and other runs of ours that the methods' notes cite mostly used earlier builds of the programs."], "on r²SCAN": ["Aligned by the mean electrostatic potential, HSE06's valence-band top lies 0.69 eV below r²SCAN's, and its conduction-band bottom 0.35 eV above r²SCAN's, whose gap is 4.24 eV with the supercell's settings. Unless it is said below, a deep level stays put while those edges move, so its depth changes by that edge's shift.", "With r²SCAN, VASP also relaxed the states that are stable or nearly so in a larger supercell, of 120 atoms whose images lie 13.6 Å apart, and corrected them likewise. That changed their energies by −0.07 eV at +3, −0.03 eV at +2, −0.08 eV at +1, −0.02 eV at 0 and −0.04 eV at −1. The results include those changes, while the structures and the relaxation that follows a capture are the first cell's. Any other charge takes the change of the nearest one that was repeated. Counting from the valence-band top, the first cell alone gave (+3/+2) at 1.08 eV; (+2/+1) at 1.44 eV; (+1/−1) at 3.98 eV.", "The level (+1/−1) takes more than one electron at once (negative U), and there the charge 0 lies 0.14 eV higher.", "At a charge of +1, it has 3 O at 2.08 Å. At a charge of +2, with one unpaired electron and 48% of the atoms' spin on one Cu, it has 4 O at 1.93 to 2.16 Å, and one La atom has moved 0.8 Å away from it. At a charge of +3, it has 4 O at 1.84 to 1.92 Å, and one La atom has moved 0.9 Å away from it. At a charge of −1, it has 6 O at 2.53 to 2.65 Å and 6 La at 2.74 to 2.78 Å.", "At a charge of −1 the defect can capture a hole from the valence-band top, which frees 3.86 eV. The atoms then move, by 5.4 amu^½ Å in mass-weighted distance, and give 1.08 eV to phonons, so the emission peaks at 2.78 eV. Of that relaxation, 0.35 eV is the correction for the cell's size, mostly for the ions' polarisation beyond it. The motion and its forces are only those within the cell. By the forces that set off that motion, the phonons' mean energy is 49 meV, and so the Huang–Rhys factor is 22. That makes the band 0.54 eV wide at half its height in the cold, and 0.63 eV at 300 K. The two states' parabolas cross 1.8 eV up, which is the classical barrier to capture without light. Any error in HSE06's gap passes into these energies. This capture is at the level (0/−1), 3.86 eV above the valence-band top and 1.43 eV below the conduction-band bottom. That isn't among the levels above, since the state at a charge of 0 misses being stable by 0.14 eV where it comes nearest. In that state, with one unpaired electron and 32% of the atoms' spin on one Cu, it has 3 O at 2.08 to 2.39 Å. Stiff modes rule the phonons' mean energy, so the Huang–Rhys factor is a lower bound. This isn't the light of a transition within Cu's own d or f shells, which wasn't calculated. The hole is taken from its band's edge, though by this method it first traps itself in this crystal, by 0.55 eV, which would lower the zero-phonon line by as much. In our tests of an earlier version of this method in GaN, emission peaks were 0.15 to 0.9 eV too low, or 4 to 26% of its gap.", "Where Cu has a partly filled d or f shell, its levels are less sure, since r²SCAN misplaces such a shell. Much of the conduction-band bottom lies on La, whose 4f levels r²SCAN misplaces, so the defect's levels are less sure than usual.", "With the Fermi level less than 0.80 eV above the valence-band top its energy is below zero, so it would form until it had pushed the Fermi level back.", "HSE06 often makes so wide a gap too narrow, by a few tenths of an eV or, in the widest, by over 2 eV, so levels may lie further from one edge or both than is given, and one just inside the true gap may be missed. The edges' error also passes into the formation energies of charged states, and of those with a shallow or localised carrier.", "The chemical potentials rest on energies at 0 K in r²SCAN, by our DFT code, of the elements, the host and any competing phases, each relaxed within its symmetry and searched for lower magnetic states in small cells. Those phases were picked from lists of known and predicted crystals by earlier calculations and learned potentials' estimates, so one may have been missed. Unmeasured cells that seem to be only the host with a little of the guest weren't counted."], "on HSE06": ["Our DFT code then relaxed the perfect cell and seven of the defect's structures in HSE06, on the same lattice. The perfect cell's atoms moved by up to 0.01 Å, which gained 0.01 eV, and the defect's structures were given the same moves beforehand. The valence-band top and the gap of 5.23 eV are HSE06's by our DFT code for the crystal's own cell, whose atoms were relaxed likewise, but on a k-mesh and with its symmetry kept. That narrowed the gap by 0.05 eV.", "At each structure's end our DFT code searched for a lower electronic state, with the net spin free. The atoms were held in that search, so it can miss a state that is lower only once they have moved. For the states that count it found none more than 0.03 eV lower.", "At a charge of +3 the defect was also relaxed from the structure and spin that it has in DD-RSH-CAM, which gave no clearly lower state that it holds tightly. At a charge of +1 the defect was also relaxed from the structure and spin that it has in DD-RSH-CAM, which gave no clearly lower state that it holds tightly.", "With r²SCAN, VASP also relaxed the states that are stable or nearly so in a larger supercell, of 120 atoms whose images lie 13.6 Å apart, and corrected them likewise. That changed their energies by −0.07 eV at +3, −0.03 eV at +2, −0.08 eV at +1, −0.02 eV at 0 and −0.04 eV at −1. HSE06 wasn't run in that cell, and its energies at those charges are given the same changes. Any other charge takes the change of the nearest one that was repeated.", "As the Fermi level rises through the gap, the defect's charge goes from +3 to +2, then +1, then −1. (+3/+2) lies 0.84 eV above the valence-band top and 4.40 eV below the conduction-band bottom. (+2/+1) lies 1.32 eV above the valence-band top and 3.91 eV below the conduction-band bottom. (+1/−1) lies 4.12 eV above the valence-band top and 1.11 eV below the conduction-band bottom. It takes more than one electron at once (negative U), and there the charge 0 lies 0.16 eV higher.", "Counting from the valence-band top, the study from r²SCAN's energies, in HSE06's gap of 5.28 eV on r²SCAN's structure, has (+3/+2) at 1.12 eV; (+2/+1) at 1.40 eV; (+1/−1) at 4.00 eV.", "At a charge of +1, it has 3 O at 2.09 Å. At a charge of +2, with one unpaired electron and 55% of the atoms' spin on one Cu, it has 4 O at 1.92 to 2.15 Å, and one La atom has moved 0.8 Å away from it. At a charge of +3, it has 4 O at 1.82 to 1.90 Å, and one La atom has moved 0.9 Å away from it. At a charge of −1, it has 6 O at 2.53 to 2.66 Å and 6 La at 2.74 to 2.78 Å.", "The defect's own relaxation in HSE06 gained 0.03 eV at +3, 0.03 eV at +2, 0.04 eV at +1, 0.03 eV at 0 and 0.02 eV at −1.", "At a charge of +2 the defect can capture an electron from the conduction-band bottom, which frees 3.91 eV. The atoms then move, by 10.8 amu^½ Å in mass-weighted distance, and give 1.91 eV to phonons, so the emission peaks at 2.00 eV. Of that relaxation, 0.36 eV is the correction for the cell's size, mostly for the ions' polarisation beyond it. The motion and its forces are only those within the cell. By the forces that set off that motion, the phonons' mean energy is 43 meV. That makes the band 0.68 eV wide at half its height in the cold, and 0.82 eV at 300 K. The two states' parabolas cross 0.52 eV up, which is the classical barrier to capture without light. Any error in HSE06's gap passes into these energies. Stiff modes rule the phonons' mean energy, and far softer ones the atoms' motion, so that Huang–Rhys factor can't be trusted. This isn't the light of a transition within Cu's own d or f shells, which wasn't calculated. This hybrid's light, as it's calculated here, wasn't checked against measurement.", "Where Cu has a partly filled d or f shell, its levels are less sure, since its starting structures and spins come from semilocal functionals, and a hybrid too can misplace such a shell. Much of the conduction-band bottom lies on La, whose 4f levels r²SCAN misplaces, so the defect's levels are less sure than usual.", "HSE06 often makes so wide a gap too narrow, by a few tenths of an eV or, in the widest, by over 2 eV, so levels may lie further from one edge or both than is given, and one just inside the true gap may be missed."], "on DD-RSH-CAM": ["Our DFT code then relaxed the perfect cell and seven of the defect's structures in DD-RSH-CAM, on the same lattice. The perfect cell's atoms moved by up to 0.01 Å, which gained 0.03 eV, and the defect's structures were given the same moves beforehand. The valence-band top and the gap of 6.23 eV are DD-RSH-CAM's by our DFT code for the crystal's own cell, whose atoms were relaxed likewise, but on a k-mesh and with its symmetry kept. That narrowed the gap by 0.07 eV. DD-RSH-CAM's share of exact exchange falls from 100% at short range to 22% at long range, which is the inverse of the crystal's electronic permittivity, and is half way between at 0.3 Å.", "At each structure's end our DFT code searched for a lower electronic state, with the net spin free. The atoms were held in that search, so it can miss a state that is lower only once they have moved. At a charge of +3 the state that counts is that search's, with opposed moments and no net spin, and lies 0.09 eV below the state with no net spin from which the search began, which is part of its gain on relaxing.", "At a charge of +3 the defect was also relaxed from the structure and spin that it has in HSE06, which gave no clearly lower state that it holds tightly. At a charge of +1 the defect was also relaxed from the structure and spin that it has in HSE06, which gave no clearly lower state that it holds tightly.", "With r²SCAN, VASP also relaxed the states that are stable or nearly so in a larger supercell, of 120 atoms whose images lie 13.6 Å apart, and corrected them likewise. That changed their energies by −0.07 eV at +3, −0.03 eV at +2, −0.08 eV at +1, −0.02 eV at 0 and −0.04 eV at −1. DD-RSH-CAM wasn't run in that cell, and its energies at those charges are given the same changes. Any other charge takes the change of the nearest one that was repeated.", "As the Fermi level rises through the gap, the defect's charge goes from +3 to +2, then +1, then −1. (+3/+2) lies 0.84 eV above the valence-band top and 5.40 eV below the conduction-band bottom. (+2/+1) lies 2.56 eV above the valence-band top and 3.68 eV below the conduction-band bottom. (+1/−1) lies 5.00 eV above the valence-band top and 1.23 eV below the conduction-band bottom. It takes more than one electron at once (negative U), and there the charge 0 lies 0.17 eV higher.", "Counting from the valence-band top, the study from r²SCAN's energies, in HSE06's gap of 5.3 eV, has (+3/+2) at 1.12 eV; (+2/+1) at 1.40 eV; (+1/−1) at 4.00 eV. That puts (+3/+2) 4.17 eV, (+2/+1) 3.89 eV and (+1/−1) 1.29 eV below HSE06's conduction-band bottom.", "At a charge of +1, it has 6 O at 2.22 to 2.50 Å. At a charge of +2, with one unpaired electron and 74% of the atoms' spin on one Cu, it has 4 O at 1.92 to 2.13 Å, and one La atom has moved 0.8 Å away from it. At a charge of +3, it has 4 O at 1.82 to 1.89 Å, and one La atom has moved 1.0 Å away from it. At a charge of −1, it has 6 O at 2.53 to 2.66 Å and 6 La at 2.75 to 2.78 Å.", "The defect's own relaxation in DD-RSH-CAM gained 0.20 eV at +3, 0.06 eV at +2, 0.11 eV at +1, 0.03 eV at 0 and 0.02 eV at −1.", "At a charge of +2 the defect can capture an electron from the conduction-band bottom, which frees 3.68 eV. The atoms then move, by 11.5 amu^½ Å in mass-weighted distance, and give 2.21 eV to phonons, so the emission peaks at 1.46 eV. Of that relaxation, 0.39 eV is the correction for the cell's size, mostly for the ions' polarisation beyond it. The motion and its forces are only those within the cell. By the forces that set off that motion, the phonons' mean energy is 46 meV. That makes the band 0.75 eV wide at half its height in the cold, and 0.89 eV at 300 K. The two states' parabolas cross 0.24 eV up, which is the classical barrier to capture without light. Any error in DD-RSH-CAM's gap passes into these energies. Stiff modes rule the phonons' mean energy, and far softer ones the atoms' motion, so that Huang–Rhys factor can't be trusted. This isn't the light of a transition within Cu's own d or f shells, which wasn't calculated. This hybrid's light, as it's calculated here, wasn't checked against measurement.", "Where Cu has a partly filled d or f shell, its levels are less sure, since its starting structures and spins come from semilocal functionals, and a hybrid too can misplace such a shell. Much of the conduction-band bottom lies on La, whose 4f levels r²SCAN misplaces, so the defect's levels are less sure than usual.", "In our tests on oxides of Zn, Cd or main-group metals, DD-RSH-CAM's gap was usually wider than the measured one, in nine of them by 0.7 eV on average. So this gap may be too wide, and levels may lie nearer one edge or both than is given."]}, "run_times": ["HSE06 single point, with a search for lower states, in our DFT code, 2 runs (60 to 61 atoms): 135 to 315 s each on 8 vCPUs (AMD EPYC).", "HSE06 relaxation, with a search for lower states, in our DFT code, 8 runs (60 to 61 atoms): 194 to 1,958 s each on 8 vCPUs (AMD EPYC, Intel Xeon).", "HSE06 band edges of the host in our DFT code (5 atoms): 12 s on 16 vCPUs (AMD EPYC).", "HSE06 relaxation of the host's own cell in our DFT code (5 atoms): 23 s on 8 vCPUs (AMD EPYC).", "HSE06 band edges of the host in our DFT code (5 atoms): 26 s on 8 vCPUs (AMD EPYC).", "DD-RSH-CAM single point, with a search for lower states, in our DFT code, 2 runs (60 to 61 atoms): 382 to 394 s each on 8 vCPUs (AMD EPYC, Intel Xeon).", "DD-RSH-CAM relaxation, with a search for lower states, in our DFT code, 8 runs (60 to 61 atoms): 399 to 7,229 s each on 8 vCPUs (AMD EPYC, Intel Xeon).", "DD-RSH-CAM band edges of the host in our DFT code (5 atoms): 14 s on 16 vCPUs (AMD EPYC).", "DD-RSH-CAM relaxation of the host's own cell in our DFT code (5 atoms): 40 s on 8 vCPUs (Intel Xeon).", "DD-RSH-CAM band edges of the host in our DFT code (5 atoms): 98 s on 8 vCPUs (Intel Xeon).", "HSE06 single point of a reference in our DFT code (1 atoms): 38 s on 8 vCPUs (AMD EPYC).", "r²SCAN single point, with a search for lower states, in our DFT code, 5 runs (60 to 61 atoms): 40 to 98 s each on 8 vCPUs (AMD EPYC, Intel Xeon).", "r²SCAN single point of a reference in our DFT code (1 atoms): 4 s on 8 vCPUs (AMD EPYC).", "G₀W₀ of the host in our DFT code (5 atoms): 14 s on 16 vCPUs (AMD EPYC).", "G₀W₀ of a doped supercell in our DFT code, 3 runs (61 atoms): 130 to 150 s each on 16 vCPUs (Intel Xeon)."]}